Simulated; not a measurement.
{"series": "Sb at charge +2 in amorphous films", "what_changes": "the film", "about": "These values are gathered from the members' own records, and the series may have further members that aren't given here. A pair of members is compared in the methods that have both. The methods disagree on it if two put it in opposite orders, each by more than any stated margin, and it's otherwise too close to tell if one is within that margin. Signs are counted likewise. A percentage is null where the mean size is within the margin. Agreement between methods doesn't show that they're right.", "quantities": [{"quantity": "the barrier to moving 10 Å from the lowest site, in eV", "methods_and_checks": ["Plane-wave PAW DFT, at Γ, as means over one to four periodic amorphous cells. The cells were quenched by a learned potential, or built by bond switching with an assumed chemistry and annealed by one, and then relaxed by DFT. r²SCAN found the structures. The other methods are single points at its lowest sites and its one or two highest tops, and may themselves prefer others. DD-PBE0 is PBE0 with 1/ε∞ of exact exchange. The guest is one added atom, and a charge is the whole cell's. The barriers missed their check, as singly charged ions' barriers in SiO₂ and As₂Se₃ were about a quarter too low, and most other films and charges are unchecked. Cells scatter by about 20%, and barriers over 2.8 eV are usually too high, as lower chains are missed."], "members": [{"member": "amorphous CaMgSi₂O₆", "note": "r²SCAN's cells give 2.81 and 3.08.", "r²SCAN": 2.94, "r²SCAN+rVV10": 2.94, "PBEsol": 2.7, "HSE06": 2.93, "DD-PBE0": 3.04}, {"member": "amorphous MgAl₂O₄", "note": "r²SCAN's cells give 4.77 and 4.94.", "r²SCAN": 4.86, "r²SCAN+rVV10": 4.87, "PBEsol": 4.41, "HSE06": 4.77, "DD-PBE0": 4.84}], "agreement": {"margin": 0.15, "all methods": {"on_each_member's_sign": {"agree": 2, "disagree": 0}, "on_each_pair's_order": {"agree": 1, "disagree": 0}}, "r²SCAN+rVV10 against r²SCAN": {"on_each_member's_sign": {"agree": 2, "disagree": 0}, "on_each_pair's_order": {"agree": 1, "disagree": 0}, "mean_difference": 0.005, "mean_absolute_difference_as_percent_of_the_mean_size": 0.1, "mean_absolute_difference_in_changes_between_members_as_percent_of_their_mean_size": 0.5}, "PBEsol against r²SCAN": {"on_each_member's_sign": {"agree": 2, "disagree": 0}, "on_each_pair's_order": {"agree": 1, "disagree": 0}, "mean_difference": -0.345, "mean_absolute_difference_as_percent_of_the_mean_size": 8.8, "mean_absolute_difference_in_changes_between_members_as_percent_of_their_mean_size": 10.9}, "HSE06 against r²SCAN": {"on_each_member's_sign": {"agree": 2, "disagree": 0}, "on_each_pair's_order": {"agree": 1, "disagree": 0}, "mean_difference": -0.05, "mean_absolute_difference_as_percent_of_the_mean_size": 1.3, "mean_absolute_difference_in_changes_between_members_as_percent_of_their_mean_size": 4.2}, "DD-PBE0 against r²SCAN": {"on_each_member's_sign": {"agree": 2, "disagree": 0}, "on_each_pair's_order": {"agree": 1, "disagree": 0}, "mean_difference": 0.04, "mean_absolute_difference_as_percent_of_the_mean_size": 1.5, "mean_absolute_difference_in_changes_between_members_as_percent_of_their_mean_size": 6.3}}}]}